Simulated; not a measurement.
{"formula": "MgCd2Se2S", "space_group": "Cmc2_1", "property": "large polarons", "method": {"name": "r²SCAN+rVV10, by Fröhlich's model and Feynman's solution of it, from the band masses, the Born charges and the vibrations at Γ, with the response to a field in r²SCAN", "program": "dft", "known_error": "In our tests on six simple semiconductors and halides, the electrons' coupling lay within 20% of the value that follows from measurements in five (listed by Devreese, arXiv:cond-mat/0004497) and was half of it in CuCl (whose measured phonon we took from memory), and holes, edges of d or f bands and compounds of Pb, Bi or Po weren't tested."}, "notes": ["Spin–orbit coupling is left out. Where an edge is made of the levels of Se, other than s levels, it can change that carrier's mass severalfold, and the other values change with the mass.", "Masses are in electron masses, at the polar phonons' energy from each band edge, and α is the Fröhlich coupling. The model leaves out short-range forces, which can trap a carrier whatever its α.", "The remaining notes are on the crystal's structure and ground state.", "The gap in r²SCAN+rVV10 is typically 20 to 30% too narrow, by our tests."], "structure": {"cell": {"a": 12.679, "b": 7.286, "c": 6.844}, "sites": [["Mg", "4a", 0, 0.153, 0], ["Cd", "8b", 0.1608, 0.3266, 0.4818], ["Se", "8b", 0.1607, 0.327, 0.869], ["S", "4a", 0, 0.1538, 0.3571]], "relaxed_in": "r²SCAN+rVV10", "starting_structure": "a calculated one from the Alexandria database"}, "values": {"electron_frohlich_coupling": 0.617, "electron_polaron_binding_meV": 20, "electron_polaron_mass_m_e": 0.2, "hole_frohlich_coupling": 1.48, "hole_polaron_binding_meV": 47, "hole_polaron_mass_m_e": 1.6, "mean_longitudinal_polar_phonon_meV": 31}, "ground_state": {"method": "r²SCAN+rVV10", "program": "dft", "energy_above_hull_meV_per_atom": 42, "magnetic_order": "none"}, "notes_on_the_results": {"notes": ["ε∞ is 5.25 and ε₀ is 8.31, and 1/ε∞ − 1/ε₀, as a mean over directions, is 0.0700. The longitudinal polar modes that screen most lie between 22 and 46 meV.", "Electrons, at Γ: the conductivity mass is 0.18, and α uses ⟨√m⟩² = 0.17. Summed over the polar modes, α is 0.62, and with a mean phonon of 31 meV the length √(ħ/2mω) is 26.5 Å. The polaron is bound by 19.5 meV, and its mass is 0.20.", "Holes, at Γ: the conductivity mass is 1.1, and α uses ⟨√m⟩² = 0.99, over 2 bands. Summed over the polar modes, α is 1.48, and with a mean phonon of 31 meV the length √(ħ/2mω) is 11.1 Å. The polaron is bound by 47.2 meV, and its mass is 1.6. With the band's anisotropy, the coupling adds to the polaron's mass, to first order, as α = 1.72 would in a round band. By direction and band, the masses run from about 0.20 to 2.0 or more, so one mass stands for them only roughly.", "Each band within 0.12 eV of an edge is calculated out to 0.4 Å⁻¹ from it, and interpolated smoothly between the calculated directions. The conductivity mass is from the carriers' mean squared speed in those bands, by Boltzmann's weights. Their kT is set to two fifths of the phonons' energy, so that a parabolic band's current would be carried at that energy.", "For the coupling and the range of masses, a band is taken as a parabola in each direction, which understates α and the polaron's mass where it flattens further out. Where it doesn't reach the phonons' energy, the parabola is fitted where it comes nearest to that, and is rough. In the coupling, a split-off band counts by its Boltzmann factor at 300 K, or is left out if it's over 0.04 eV away and flat in some direction. A polaron's mass is the conductivity mass times the factor that Feynman's whole solution gives for the ellipsoid that best fits its band."]}, "run_times": {"this_property": ["r²SCAN+rVV10 finite-difference Γ-point phonons with their ground state (12 atoms, 60 k-points): 2.2 min on 16 vCPUs (AMD EPYC).", "r²SCAN DFPT permittivity and Born charges with their ground state (12 atoms, 60 k-points, 5×5×5 k-mesh for the density and further k-points of its own for the field's response): 70 s on 16 vCPUs (AMD EPYC).", "r²SCAN+rVV10 single point with band energies (12 atoms, 36 k-points, bands at 56 k-points): 11 s on 16 vCPUs (AMD EPYC).", "Together these used 57 vCPU-minutes."]}}